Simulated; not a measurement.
{"step": "Ru(C2H5)Cp(CO)2* + O* → Ru(CH3CH)Cp(CO)2* + OH*", "abbreviations": {"Cp": "cyclopentadienyl, C5H5"}, "face": "Ru(0001)", "about": "Part of a network of reactions for the thermal atomic layer deposition of Ru on itself. The slab was cut from the crystal at rev-vdW-DF2's lattice (a = 2.711, c = 4.276 Å), and is 6.4 Å thick, with its lowest 50% of atoms held. In rev-vdW-DF2's tests of this slab with Cl, CO and an adatom, a finer k-mesh than the energies' moved an energy of adsorption by up to 0.01 eV (0.5%), a wider cell (where the site was the same) by 0.01 eV (0.6%), and more held layers by 0.07 eV (3.3%), where the percentages are of those energies' mean size.", "method": "Plane-wave PAW DFT in our DFT code. rev-vdW-DF2 made the structures and vibrations, from starts that learned potentials proposed, and r²SCAN+rVV10, optB88-vdW and RPBE are single points on those structures. optB88-vdW is close kin to rev-vdW-DF2, so their agreement shows little, and RPBE has no dispersion, so it binds large fragments too weakly. A star marks what is adsorbed. Each fragment is alone in its cell on a clean face, where a film that grows is crowded and rough. Energies are electronic, with no zero-point energy unless they say so. The slab is Ru100, with its lowest 50 atoms held, in a cell of 1.59 nm² by 25 Å, with a dipole correction. Its k-mesh is 2×2 shifted for structures and 3×3 shifted for energies, which are extrapolated from a Gaussian smearing of 0.2 eV. Each energy had a search for lower electronic states. rev-vdW-DF2's also tested for a magnet, and the other methods have spin only where it found one. Wavenumbers are with the slab held still, so by the reduced mass the stretch of a bond to one of its atoms is too low, by up to about half where that atom is much the lighter. Reactants and products are each at their lowest found, and apart, from runs that aren't among those timed here. For a metal complex that any cycle doses, a whole silane, H2, O2, O3 and N2O, that is only among the forms in which it lands from the gas. Atoms count as bonded within 1.22 times the sum of their covalent radii plus 0.1 Å, and hollows of different stacking aren't told apart.", "search": "The learned potential PET-MAD began 18 scans and 40 guesses with the bonds half made, and refined the lowest, which it also tried at 24 other places. Another learned potential climbed from 32 copies of the lowest tops. DFT tried 3 of the lowest paths, and a lower one may exist. Moves between sites and conformers are taken to be faster than the step. One calculator jumped between all these structures, which is the likely cause of any warning on its trajectory's energy.", "known_errors": ["Against 15 barriers of small molecules on Ru, Rh, Ir and NiAl, derived from measurements (three are those of functionals that match molecular beams, one of them RPBE), the mean absolute error was 0.41 eV (46% of the mean size) in rev-vdW-DF2, 0.50 (55%) in r²SCAN+rVV10, 0.35 (39%) in optB88-vdW and 0.16 (18%) in RPBE. On average rev-vdW-DF2 put the 7 from the gas 0.56 eV (77%) too low, the 5 splittings on the surface 0.29 eV (31%) too low and the 3 recombinations 0.28 eV (22%) too high. In rev-vdW-DF2, 29 differences between them of over 0.2 eV (0.87 on average) were 58% off, and 86% had the right sign. So rev-vdW-DF2 missed our pass mark (0.2 eV and 25%, with differences under 50% off and 85% right in sign). RPBE met it. Trends between faces are barely tested. No measured case had a halogen, a precursor or a large ligand, or was on Mo or a silicide.", "In all 26 whole reactions that were checked against tabulated enthalpies (of metal halides, carbonyls and RuO₄), all four methods put the way from the gaseous precursor to the film too far uphill, by a mean 1.6 to 1.9 eV a molecule (47% to 57% of the mean size). Their spread doesn't show this error, and how it's shared among the steps is unknown.", "A random 162 steps were searched again on PET-MAD alone, about three times as hard and from another seed. In rev-vdW-DF2 its top was over 0.1 eV lower (about 14% of a typical barrier) in 24, and that much higher in 11. Only 10 of the lower ones were converged saddles that lead to the products, and those were at most 0.5 eV lower.", "As a test of the program alone, VASP made r²SCAN+rVV10 single points on the same structures for 1099 steps of smaller fragments without spin. Its barriers differed from our DFT code's by a mean 0.004 eV (0.6% of their mean size), and by at most 0.03."], "outcome": "The top is a saddle that was converged on DFT's forces, with a negative curvature along its mode. DFT relaxations from its two sides gave the structures before and after it. Those could stop at 0.05 eV/Å, so either may be a shelf and no true minimum.", "top_above_the_reactants_eV": {"rev-vdW-DF2": 1.31, "r²SCAN+rVV10": 1.41, "optB88-vdW": 1.37, "RPBE": 1.48, "range": "0.17 eV, 12% of their mean size (0.10 eV without RPBE)"}, "rates": {"about": "By transition-state theory, at kT/h over the highest in free energy of the top and the two sides, with no tunnelling, diffusion or count of equivalent paths. Where two fragments meet, a constant is per site, and is to be multiplied by both coverages. The adsorbate's atoms vibrate harmonically on a rigid slab, with imaginary modes and those under 50 cm⁻¹ raised to that, which understates the entropy of what is loosely bound.", "°C": [200, 300, 400], "forward": {"rev-vdW-DF2_zero_point_change_to_the_top_eV": -0.21, "rev-vdW-DF2_prefactor_over_the_top_at_300_°C_per_s": "7.4e+12", "log10_rate_constant_per_s": {"rev-vdW-DF2": [1.1, 3.2, 4.7], "r²SCAN+rVV10": [0.0, 2.3, 3.9], "optB88-vdW": [0.4, 2.6, 4.2], "RPBE": [-0.7, 1.7, 3.4], "range": [1.8, 1.5, 1.3], "range_without_RPBE": [1.1, 0.9, 0.8]}}}, "in_rev-vdW-DF2": {"apart": {"Ru(C2H5)Cp(CO)2*": "Ru to 3 Ru; C to 3 Ru (×2); O to 1 Ru (×2)", "O*": "O to 3 Ru", "Ru(CH3CH)Cp(CO)2*": "Ru to 3 Ru; C to 2 Ru; H to 1 Ru; C to 3 Ru (×2); O to 1 Ru (×2)", "OH*": "O to 3 Ru"}, "along_the_path": {"before": {"eV_against_the_top_on_the_structures_mesh": -0.82, "parting_C2–H4_Å": 1.1, "forming_H4–O23_Å": 2.58, "bonded": "Ru to 3 Ru; C to 1 Ru; O to 1 Ru (×2); C to 3 Ru; O to 3 Ru"}, "top": {"eV_against_the_top_on_the_structures_mesh": 0.0, "parting_C2–H4_Å": 1.48, "forming_H4–O23_Å": 1.33, "bonded": "Ru to 3 Ru; C to 1 Ru (×2); C to 3 Ru; O to 1 Ru; O to 3 Ru"}, "after": {"eV_against_the_top_on_the_structures_mesh": -0.86, "parting_C2–H4_Å": 3.26, "forming_H4–O23_Å": 0.97, "bonded": "Ru to 3 Ru; C to 1 Ru (×2); C to 3 Ru; O to 1 Ru; O to 3 Ru"}}, "at_the_top": {"bonds_to_the_slab_Å": {"Ru1–Ru(s)": [2.68, 2.76, 2.85], "C2–Ru(s)": [2.18], "C19–Ru(s)": [1.94], "C21–Ru(s)": [2.04, 2.15, 2.16], "O22–Ru(s)": [2.19], "O23–Ru(s)": [2.07, 2.09, 2.33]}, "own_bonds_Å": {"Ru1–C2": 2.2, "C2–C5": 1.52, "Ru1–C9": 2.28, "Ru1–C11": 2.27, "C9–C11": 1.42, "Ru1–C13": 2.22, "C11–C13": 1.43, "Ru1–C15": 2.23, "C13–C15": 1.44, "Ru1–C17": 2.27, "C9–C17": 1.44, "C15–C17": 1.42, "Ru1–C19": 2.09, "C19–O20": 1.22, "Ru1–C21": 2.15, "C21–O22": 1.27}, "bader_charge_e": -1.5, "bader_charges_e": {"Ru1": 0.66, "C2": -0.37, "C5": 0.02, "C9": -0.08, "C11": -0.07, "C13": -0.1, "C15": -0.09, "C17": -0.09, "C19": 0.59, "O20": -1.11, "C21": 0.31, "O22": -1.05, "O23": -0.93}, "work_function_eV": {"clean": 5.29, "with_it": 4.37}, "d_band_centre_of_the_bonded_atoms_when_clean_eV": -1.46, "largest_move_of_a_slab_atom_Å": 0.38, "wavenumbers_cm-1": "1461i 51 56 74 76 112 133 138 159 185 206 223 233 262 283 293 295 312 326 331 341 354 389 397 406 451 491 501 548 568 572 742 804 813 815 829 849 893 903 914 958 988 1001 1003 1028 1044 1050 1106 1173 1242 1247 1334 1338 1345 1353 1384 1403 1413 1415 1553 2847 2925 2939 2967 3125 3134 3141 3152 3158", "structure_Å": "Ru1 0.00 0.00 2.40; C2 -1.74 1.35 2.48; H3 -2.41 0.77 3.14; H4 -2.99 1.62 1.74; C5 -1.47 2.72 3.06; H6 -0.80 3.34 2.43; H7 -2.41 3.29 3.17; H8 -1.00 2.65 4.05; C9 -0.22 -1.58 4.03; H10 -1.00 -2.34 3.99; C11 -0.35 -0.30 4.63; H12 -1.23 0.09 5.13; C13 0.87 0.42 4.40; H14 1.10 1.43 4.72; C15 1.76 -0.46 3.69; H16 2.77 -0.21 3.37; C17 1.09 -1.69 3.47; H18 1.49 -2.56 2.94; C19 1.17 1.61 1.78; O20 1.78 2.53 2.30; C21 -1.65 -1.03 1.48; O22 -2.59 -1.55 2.14; O23 -4.18 2.18 1.52; Ru(s) -1.68 0.81 0.37; Ru(s) -0.27 -1.63 0.09; Ru(s) 1.04 0.74 0.05; Ru(s) -3.10 -1.65 0.01; Ru(s) -3.10 3.11 0.00; Ru(s) -4.43 0.79 0.01; Ru(s) -5.72 3.07 0.03"}}, "notes": ["Whatever has over nine atoms other than H is in a wider cell than the rest. Each energy is taken against its own cell's clean slab."], "run_times": ["a search for a fragment's poses with the learned potential PET-MAD (122 atoms): 853 s on 16 vCPUs (AMD EPYC).", "a search for a step's saddles with the learned potential PET-MAD (123 atoms): 2,051 s on 16 vCPUs (AMD EPYC).", "rev-vdW-DF2 search for a saddle and its ends in our DFT code, with the learned potential PET-MAD choosing the steps (123 atoms): 2,787 s on 16 vCPUs (AMD EPYC).", "rev-vdW-DF2 relaxation of a slab in our DFT code (100 atoms): 82 s on 16 vCPUs (AMD EPYC).", "rev-vdW-DF2 single point on a slab in our DFT code, with a search for lower electronic states, 3 runs (100 to 123 atoms): 47 to 779 s each on 16 vCPUs (AMD EPYC).", "r²SCAN+rVV10 single point on a slab in our DFT code, with a search for lower electronic states, 2 runs (100 to 123 atoms): 266 to 293 s each on 16 vCPUs (AMD EPYC).", "optB88-vdW single point on a slab in our DFT code, with a search for lower electronic states, 2 runs (100 to 123 atoms): 78 to 111 s each on 16 vCPUs (AMD EPYC).", "RPBE single point on a slab in our DFT code, with a search for lower electronic states, 2 runs (100 to 123 atoms): 54 to 83 s each on 16 vCPUs (AMD EPYC).", "searches for saddles and their ends with a learned potential, and not DFT (123 atoms): 32 s on one shared H100.", "rev-vdW-DF2 force constants of an adsorbate by finite differences in our DFT code, 4 runs (123 atoms): 1,053 to 1,507 s each on 16 vCPUs (AMD EPYC)."]}